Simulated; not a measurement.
{"material": "Sc on GaAs(001)", "family": "semiconductors under one contact", "design": {"semiconductor": "GaAs", "face": "(001)", "contact": "Sc"}, "name": "Sc on GaAs(001)", "semiconductor": "GaAs", "semiconductor_face": "(001)", "contact": "Sc", "contact_structure": "hcp", "contact_space_group": "P6_3/mmc", "spin": "none, so any magnetic order is left out", "terminating_element": null, "segregated_element": null, "method": "Periodic cells of alternating semiconductor and contact, each with two interfaces and its own orientation of the contact, which takes the strain. The learned potential PET-MAD chose each cell's endings and arrangement. Our DFT code then relaxed all but the semiconductor's middle in r²SCAN (PAW, 480 eV). A barrier joins r²SCAN's Fermi level to the bulk's HSE06 band edges through the electrostatic potential in that middle, with spin–orbit coupling in the valence edge. It and the interface energy are means of the cell's two interfaces. The interface energy is against the bulk semiconductor and the strained contact, whose strain energy is the learned potential's, at the chemical potentials given, and against the pure element for any added atoms. A relaxation has settled once its forces are under 0.12 eV/Å and the next step promises under 0.03 eV, or once they are under 0.35 eV/Å and two steps have gained under 0.03 eV.", "check_against_measurements": {"summary": "The calculated electron barriers were compared with 84 published values, for cleanly laid metals and a few silicides on 16 semiconductors, and their difference between two semiconductors under one contact was 0.42 eV off (root mean square), or 0.38 eV without two partly finished cases. Diamond, SiC, GaN and ZnO were then set aside, as their barriers had been 0.6 to 1.2 eV off in separate checks of changing the contact, and on the other eleven it was 0.30 eV off, against 0.58 eV for predicting none, with barriers that were 0.16 eV too low on average, and nearly 0.4 eV on ZnS, ZnTe and CdTe. The difference between two contacts on one III–V crystal was worse than predicting none, and so was that between two nitrides or other such compounds on Si or Ge. On Ge, counting a later comparison, six of the seven contacts that were calculated under 0.35 eV measure 0.49 to 0.60. The ordered alloys, InAs, GaSb, AlSb, AlP, BP, BAs, BeTe, CdSe, the polar faces of CdS, compound contacts on any of these but Si and Ge, hole barriers, interface energies and the effect of changing the face are unchecked.", "properties": {"electron barrier": {"bar": "missed, with an error in a change of 0.42 eV, against a bar of 0.40 and 1.50 for predicting no change, once two partly finished cases are counted", "least_change_taken_as_resolved": "0.45 eV"}}, "failed": {"a barrier's change between two contacts on one III–V crystal": "an error in a change of 0.22 eV, against a bar of 0.40 and 0.17 for predicting no change", "a barrier's change between two nitrides or other such compounds on Si or Ge": "an error in a change of 0.36 eV, against a bar of 0.40 and 0.26 for predicting no change"}}, "notes": ["arsenic's chemical potential is against its layers as r²SCAN relaxed them, which lie much further apart than in grey arsenic", "every interface is clean and at 0 K; the search lets the outer 3 to 4 Å of each crystal mix, which for a reactive metal can take up most or all of the contact, as that may be only 11 Å thick", "the search is short and can miss the lowest arrangement, and the barriers have no image lowering or band bending", "the k-mesh is shifted to leave out the zone's centre, so states at a band's very edge aren't sampled; a negative barrier means that the Fermi level lies in the band, and its size is rough", "VASP supplied the band edges' small steps from the k-mesh to the true extrema, and the spin–orbit shift"], "caution": "Some of these results are doubtful; see the notes after them.", "electron_barrier_eV": -0.01, "hole_barrier_eV": 1.23, "hse06_band_gap_eV": 1.23, "interface_energy_J_per_m2": -3.27, "values_are": "means over the cells", "cells_without_a_result": 0, "barrier_standard_error_eV": 0.28, "barrier_standard_error_is": "from the difference between a cell's two interfaces", "chemical_potentials_against_the_elements_eV": {"Ga": -0.45, "As": -0.45, "Sc": 0.0}, "cells": [{"contact_face": "(0001)", "contact_strains_percent": [2.2, -1.6], "area_angstrom2": 48.2, "formula": "As26Ga23Sc37", "electron_barrier_eV": -0.01, "hole_barrier_eV": 1.23, "interface_energy_J_per_m2": -3.27, "rough_electron_barriers_at_the_semiconductors_upper_and_lower_faces_from_the_field_in_its_middle_eV": [-0.28, 0.27], "depth_of_the_deepest_atom_whose_bonding_differs_from_the_bulks_angstrom": 4.2, "k_mesh": [6, 4, 1], "largest_force_eV_per_angstrom": 0.079, "relaxation_settled": true, "thickest_mixed_layer_angstrom": 7.0, "contact_atoms": 37, "contact_atoms_over_3.6_angstrom_from_the_semiconductors": 8, "structure_from_the_learned_potential": {"lattice_angstrom": [[4.01, 4.01, 0.0], [-8.019, 4.01, 0.0], [3.024, -2.183, 40.491]], "species": ["As", "Sc", "Sc", "Sc", "Sc", "Sc", "As", "Sc", "As", "Ga", "Sc", "Sc", "Ga", "Sc", "Sc", "Sc", "As", "As", "As", "Ga", "Ga", "Ga", "As", "As", "As", "Ga", "Ga", "Ga", "As", "As", "As", "Ga", "Ga", "Ga", "As", "As", "As", "Ga", "Ga", "Ga", "As", "As", "As", "Ga", "Ga", "Ga", "As", "As", "As", "Ga", "Ga", "Ga", "As", "As", "As", "Sc", "Sc", "Sc", "Sc", "Sc", "Sc", "As", "As", "Ga", "Ga", "Sc", "Sc", "Sc", "Sc", "Sc", "Ga", "Sc", "Sc", "Sc", "Sc", "Sc", "Sc", "Sc", "Sc", "Sc", "Sc", "Sc", "Sc", "Sc", "Sc", "Sc"], "cartesian_positions_angstrom": [[-0.375, 1.508, -16.05], [-1.951, 5.199, -15.052], [-5.421, 4.695, -15.299], [-2.771, 2.18, -14.839], [-4.213, 7.488, -14.415], [0.419, 3.126, -14.184], [-3.738, 5.129, -13.021], [-5.589, 3.113, -12.666], [0.213, 5.231, -12.355], [0.622, 1.461, -11.932], [-1.915, 3.39, -11.879], [2.307, 3.839, -11.477], [-7.047, 3.328, -10.478], [-4.689, 5.121, -10.291], [-0.49, 5.77, -9.687], [-0.062, 1.996, -9.14], [-2.457, 3.722, -9.215], [2.064, 3.821, -8.809], [-6.091, 3.926, -8.281], [-0.025, 4.102, -7.244], [-3.928, 4.003, -7.131], [3.872, 3.935, -6.986], [-4.008, 5.958, -5.653], [-0.04, 2.057, -5.733], [-3.98, 1.997, -5.701], [-2.005, 2.005, -4.253], [-2.005, 6.015, -4.253], [-6.015, 6.015, -4.253], [-2.005, 4.01, -2.835], [-6.015, 4.01, -2.835], [2.005, 4.01, -2.835], [0.0, 0.0, -1.418], [0.0, 4.01, -1.418], [-4.01, 4.01, -1.418], [0.0, 2.005, 0.0], [0.0, 6.015, 0.0], [-4.01, 6.015, 0.0], [-2.005, 6.015, 1.418], [2.005, 2.005, 1.418], [-2.005, 2.005, 1.418], [-6.015, 4.01, 2.835], [2.005, 4.01, 2.835], [-2.005, 4.01, 2.835], [0.0, 4.01, 4.253], [-4.01, 4.01, 4.253], [0.0, 0.0, 4.253], [0.005, 6.013, 5.714], [-4.032, 6.018, 5.708], [0.028, 2.002, 5.707], [-1.958, 1.975, 7.101], [-2.039, 6.046, 7.101], [-6.011, 6.017, 7.156], [-2.004, 4.009, 8.686], [2.007, 3.967, 8.833], [-6.033, 4.045, 8.812], [-3.995, 2.006, 9.082], [-0.009, 1.96, 9.406], [-4.028, 6.038, 9.414], [-1.844, 3.906, 11.34], [1.928, 4.06, 11.609], [-6.051, 4.083, 11.584], [-0.037, 5.984, 11.683], [-0.042, 1.951, 12.172], [-4.05, 6.19, 12.225], [-3.771, 3.925, 13.24], [-1.656, 5.708, 14.031], [1.543, 2.427, 14.39], [-1.742, 2.478, 14.491], [-3.864, 7.796, 14.651], [-4.607, 4.191, 15.615], [0.42, 4.699, 15.494], [-3.819, 2.437, 17.795], [-0.856, 3.425, 17.544], [-6.501, 5.223, 17.522], [-2.974, 6.03, 17.386], [2.479, 4.221, 17.398], [-1.389, 5.246, 20.183], [-1.976, 2.012, 20.172], [-3.66, 7.725, 20.188], [-4.517, 4.592, 19.995], [1.104, 2.97, 20.166], [-3.897, 2.677, 22.398], [-0.689, 3.527, 22.812], [-6.377, 5.165, 22.807], [-3.169, 5.782, 23.144], [2.513, 4.35, 22.883]]}, "structure_relaxed_in_r2scan": {"lattice_angstrom": [[4.01, 4.01, 0.0], [-8.019, 4.01, 0.0], [3.216, -1.913, 40.254]], "species": ["As", "Sc", "Sc", "Sc", "Sc", "Sc", "As", "Sc", "As", "Ga", "Sc", "Sc", "Ga", "Sc", "Sc", "Sc", "As", "As", "As", "Ga", "Ga", "Ga", "As", "As", "As", "Ga", "Ga", "Ga", "As", "As", "As", "Ga", "Ga", "Ga", "As", "As", "As", "Ga", "Ga", "Ga", "As", "As", "As", "Ga", "Ga", "Ga", "As", "As", "As", "Ga", "Ga", "Ga", "As", "As", "As", "Sc", "Sc", "Sc", "Sc", "Sc", "Sc", "As", "As", "Ga", "Ga", "Sc", "Sc", "Sc", "Sc", "Sc", "Ga", "Sc", "Sc", "Sc", "Sc", "Sc", "Sc", "Sc", "Sc", "Sc", "Sc", "Sc", "Sc", "Sc", "Sc", "Sc"], "cartesian_positions_angstrom": [[-0.229, 1.557, -16.112], [-2.1, 5.093, -15.024], [-5.575, 4.756, -15.351], [-2.698, 2.068, -14.774], [-4.281, 7.527, -14.406], [0.306, 3.149, -14.102], [-3.8, 5.201, -12.942], [-5.613, 3.156, -12.73], [0.141, 5.261, -12.27], [0.566, 1.475, -11.941], [-1.996, 3.377, -11.871], [2.238, 3.863, -11.43], [-7.05, 3.423, -10.539], [-4.64, 5.156, -10.194], [-0.685, 5.75, -9.682], [-0.076, 2.001, -9.102], [-2.544, 3.598, -9.232], [2.15, 3.688, -8.79], [-6.102, 3.809, -8.284], [-0.046, 4.132, -7.252], [-3.94, 4.022, -7.154], [3.878, 3.942, -6.959], [-4.007, 5.962, -5.627], [-0.03, 2.08, -5.717], [-3.976, 2.029, -5.678], [-2.005, 2.005, -4.253], [-2.005, 6.015, -4.253], [-6.015, 6.015, -4.253], [-2.005, 4.01, -2.835], [-6.015, 4.01, -2.835], [2.005, 4.01, -2.835], [0.0, 0.0, -1.418], [0.0, 4.01, -1.418], [-4.01, 4.01, -1.418], [0.0, 2.005, 0.0], [0.0, 6.015, 0.0], [-4.01, 6.015, 0.0], [-2.005, 6.015, 1.418], [2.005, 2.005, 1.418], [-2.005, 2.005, 1.418], [-6.015, 4.01, 2.835], [2.005, 4.01, 2.835], [-2.005, 4.01, 2.835], [0.0, 4.01, 4.253], [-4.01, 4.01, 4.253], [0.0, 0.0, 4.253], [0.013, 6.013, 5.683], [-4.021, 6.016, 5.689], [0.022, 2.004, 5.692], [-1.98, 1.984, 7.111], [-2.01, 6.025, 7.093], [-6.007, 6.014, 7.157], [-1.986, 4.014, 8.769], [2.009, 3.97, 8.926], [-6.001, 4.022, 8.868], [-3.976, 2.0, 9.238], [-0.001, 1.945, 9.374], [-3.99, 6.04, 9.39], [-1.94, 4.019, 11.416], [1.906, 4.052, 11.632], [-5.949, 3.977, 11.555], [0.038, 6.016, 11.895], [-0.041, 1.928, 12.09], [-3.984, 6.159, 12.164], [-3.778, 4.183, 13.639], [-1.476, 5.67, 14.206], [1.829, 2.019, 14.106], [-1.768, 2.328, 14.255], [-3.957, 7.696, 14.727], [-4.652, 3.91, 16.134], [0.668, 4.263, 15.453], [-3.921, 1.876, 18.258], [-1.441, 3.572, 17.155], [-6.85, 5.728, 17.148], [-3.081, 6.332, 17.46], [2.61, 4.363, 17.426], [-1.984, 4.934, 20.205], [-1.664, 1.89, 20.142], [-3.742, 7.52, 20.398], [-4.931, 4.591, 19.435], [0.994, 3.181, 19.947], [-4.024, 2.787, 21.848], [-0.515, 3.748, 22.634], [-6.236, 5.412, 22.504], [-3.038, 5.866, 23.222], [2.663, 4.558, 22.91]]}}], "notes_on_the_results": {"notes": ["in cell 1 the two interfaces together are rich in the semiconductor's anions, as the search could choose among a face's endings and add atoms; a real contact with fewer to draw on could have another barrier", "the chemical potentials given are in the middle of the range that the two crystals allow; the search could add or remove atoms at those, as if from a reservoir, and the interface energy includes what that gained; had the two crystals been their only source, with pure elements left over, the same cells would give about −3.0 J/m², or less if those elements reacted in turn", "at electron barriers under 0.23 eV the Fermi level is inside r²SCAN's own conduction band, whose electrons may hold the barrier up", "in its cell the two crystals have mixed, so the interface isn't abrupt: the barrier there is that of the mixed layer found, and not of the contact's own crystal and face, and the interface energy includes the heat of that reaction, as far as this thin cell and short search let it go", "in cell 1 the thin contact has sheared, changed its structure or lost its order, as most atoms in its middle have left its crystal's sites, and the interface energy includes what that gained", "the calculated gap is 0.2 to 0.4 eV narrower than the measured one"]}, "run_times": ["structure search with the learned potential PET-MAD, 2 runs (86 to 138 atoms): 273 to 372 s each on 16 vCPUs (Intel Xeon).", "r²SCAN relaxation in our DFT code (86 atoms): 279 s on 16 vCPUs (AMD EPYC).", "r²SCAN single point in our DFT code (86 atoms): 387 s on 16 vCPUs (AMD EPYC)."]}